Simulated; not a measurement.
{"material": "amorphous Ag₁₁Te₈₉", "family": "infrared chalcogenide glasses", "design": {"base": "Te", "second": "Ag", "second_percent": 11, "third": null, "third_percent": 0, "fourth": null, "fourth_percent": 0}, "nominal_atomic_percent": {"Ag": 11.0, "Te": 89.0}, "method": "One cell of this glass, which learned potentials quenched from the melt and DFT then relaxed. One cell's values scatter about the glass's. The melts were cooled under a load, which was chosen to bring six trial glasses near their measured densities. So fast a quench leaves more disorder than a real glass has, and the composition may really crystallise or unmix. VASP then calculated the cells in r²SCAN+rVV10 at one k-point, without spin. A cell counts as relaxed if no force is over 0.15 eV/Å. A learned potential proposes how the ions follow a strain or a field, and directions in which it slides are pinned. That can leave one cell's modulus a fifth too high. The moduli are Voigt's averages, an upper bound. Neighbours are counted within 0.4 Å of the sum of their covalent radii but not across four-membered rings, and their means are over the atoms. The mean bond length averages each kind of bond's median. The formation energy is from the elements' crystals and molecules, whose runs had their own cutoff and k-meshes, with no correction. The electrons' responses are plain r²SCAN's. The spectrum is of independent electrons on a finer mesh, with the empty bands raised by HSE06's shift. Tauc's line is fitted where α is 100,000 to 400,000 per cm. The index is at 1550 nm, from that spectrum alone. The index leaves out the defects' absorption, below the Tauc gap or under 0.25 eV in r²SCAN. A nearly gapless cell's index can be a fifth from the others'.", "check_against_measurements": {"summary": "Against measurements on chalcogenide films and glasses, this method's mean error, and its root-mean-square error in a change, were: density 3% low and 4% (32 cases, and 1 with no value); Young's modulus 14% low and 20% (32 cases); index 7% high and 11% (18 cases); dielectric constant κ 4% high and 24% (8 cases, and 2 with no value); Tauc gap 22% low and 29% (27 cases). Over amorphous materials of all sorts, they were 1% high and 2% for 50 bond lengths, and 1% high and 13% for 53 coordination numbers. Between like materials the Tauc gap did no better than predicting no change. There were too few cases to judge dielectric constant κ. No formation energy or thermal conductivity was compared.", "properties": {"density": {"bar": "met", "least_change_taken_as_resolved": "10%"}, "Young's modulus": {"bar": "missed, with an error in a change of 20%, against a bar of 13% and 44% for predicting no change", "least_change_taken_as_resolved": "22%"}, "refractive index": {"bar": "missed, with an error in a change of 11%, against a bar of 3.5% and 22% for predicting no change", "least_change_taken_as_resolved": "13%"}, "mean bond length": {"bar": "missed, with an error in a change of 2.7% among films, against a bar of 2% and 22% for predicting no change", "least_change_taken_as_resolved": "4%"}, "mean coordination number": {"bar": "missed, with an error in a change of 13% (15% among films), against a bar of 10% and 69% for predicting no change", "least_change_taken_as_resolved": "17%"}}, "failed": {"Tauc gap, between like materials": "an error in a change of 29%, against a bar of 9% and 24% for predicting no change"}}, "atoms_in_the_cell": {"Ag": 12, "Te": 92}, "density_g_per_cm3": 6.175, "youngs_modulus_gpa": 25.046, "mean_coordination": 3.058, "mean_bond_length_angstrom": 2.903, "formation_energy_ev_per_atom": 0.101, "refractive_index": 5.158, "bulk_modulus_gpa": 22.327, "shear_modulus_gpa": 9.537, "hse06_gap_between_levels_at_gamma_ev": 0.268, "failures": ["It gave no response to a field. Its gap in r²SCAN is under 0.25 eV, which is too narrow for a finite field."], "structure_from_the_learned_potential": {"cubic_cell_side_angstrom": 14.935, "positions_angstrom": {"Ag": [[2.649, 2.129, 4.08], [1.593, 2.374, 8.757], [12.255, 7.652, 7.585], [14.474, 11.187, 4.444], [12.645, 1.053, 8.044], [5.109, 10.384, 13.221], [10.858, 12.294, 9.68], [11.015, 1.109, 5.437], [6.254, 13.966, 7.807], [0.822, 7.945, 3.009], [3.142, 0.714, 14.88], [5.345, 0.25, 3.686]], "Te": [[8.891, 9.982, 3.26], [2.487, 9.763, 14.234], [8.854, 12.698, 0.277], [1.762, 14.767, 2.783], [8.968, 8.449, 9.984], [10.787, 2.619, 10.605], [10.996, 9.861, 11.791], [13.838, 3.885, 12.573], [14.197, 0.539, 14.307], [3.7, 5.355, 7.095], [3.36, 8.759, 3.719], [4.725, 1.917, 5.879], [13.124, 8.85, 10.037], [7.412, 6.332, 12.208], [10.064, 14.295, 2.65], [6.514, 11.754, 9.486], [11.765, 2.258, 1.427], [7.676, 2.829, 6.958], [2.557, 13.038, 9.991], [14.052, 9.059, 1.116], [4.674, 12.766, 11.749], [5.423, 9.044, 0.919], [2.322, 9.514, 10.122], [12.066, 12.145, 6.109], [5.745, 12.826, 5.315], [10.471, 5.984, 1.468], [3.338, 6.707, 12.906], [13.674, 0.231, 10.727], [4.912, 3.25, 9.713], [14.683, 5.327, 3.363], [13.555, 12.432, 10.42], [13.617, 3.545, 9.261], [7.396, 4.708, 9.89], [6.925, 0.096, 14.689], [0.932, 2.029, 1.183], [8.211, 8.571, 14.751], [10.963, 7.878, 14.033], [10.39, 10.032, 8.046], [10.35, 7.039, 5.505], [1.712, 0.89, 11.089], [13.093, 13.313, 1.336], [5.349, 8.061, 11.446], [10.705, 5.032, 12.098], [7.849, 6.436, 2.3], [7.969, 10.825, 13.011], [14.131, 14.199, 4.028], [0.084, 0.073, 6.898], [8.113, 0.732, 8.831], [10.748, 4.381, 4.695], [14.432, 6.907, 12.444], [4.648, 6.096, 4.091], [7.933, 3.508, 3.076], [2.279, 4.483, 2.555], [4.297, 9.635, 7.622], [7.838, 10.714, 7.022], [0.906, 11.76, 0.583], [6.855, 11.593, 2.107], [1.434, 13.815, 13.589], [13.18, 1.976, 3.944], [6.904, 7.087, 5.447], [4.861, 13.819, 1.29], [8.363, 0.862, 4.334], [12.398, 10.871, 2.498], [5.822, 7.264, 8.05], [5.336, 2.896, 2.234], [10.66, 14.18, 13.112], [2.628, 5.141, 9.751], [12.513, 11.953, 13.291], [13.603, 4.602, 0.647], [12.211, 7.662, 3.451], [3.155, 12.635, 6.218], [14.012, 8.639, 5.51], [14.116, 5.166, 7.021], [10.175, 6.112, 9.025], [9.248, 12.255, 4.835], [9.657, 3.54, 14.391], [0.842, 6.447, 14.86], [0.823, 7.447, 8.917], [2.195, 11.638, 3.755], [1.452, 3.519, 6.266], [10.502, 3.385, 7.316], [10.461, 14.248, 7.548], [0.428, 9.716, 12.303], [3.777, 0.314, 7.992], [2.039, 8.514, 6.285], [5.21, 2.475, 14.308], [4.82, 6.365, 0.257], [8.645, 13.189, 11.034], [8.722, 1.645, 12.463], [14.631, 12.319, 7.511], [1.628, 3.388, 12.735], [4.845, 1.169, 11.536]]}}, "structure_relaxed_by_dft": {"cubic_cell_side_angstrom": 15.19, "positions_angstrom": {"Ag": [[2.472, 2.141, 4.32], [1.604, 2.176, 8.981], [12.458, 7.738, 7.69], [15.026, 11.191, 4.162], [12.808, 0.798, 8.045], [5.368, 10.447, 13.253], [11.028, 12.639, 9.928], [11.146, 1.096, 5.54], [6.234, 14.361, 8.019], [0.897, 8.165, 3.263], [3.137, 0.73, 0.213], [5.103, 0.517, 3.611]], "Te": [[9.04, 10.161, 3.087], [2.5, 10.124, 14.37], [9.032, 13.172, 0.353], [1.769, 15.045, 2.855], [9.147, 8.595, 10.208], [11.036, 2.827, 10.602], [11.063, 10.147, 12.151], [14.028, 3.959, 12.963], [14.441, 0.595, 14.696], [3.682, 5.252, 7.298], [3.482, 8.913, 3.802], [4.609, 1.837, 6.022], [13.229, 9.348, 10.176], [7.398, 6.406, 12.422], [10.277, 14.691, 2.575], [6.601, 12.127, 9.646], [11.947, 2.34, 1.344], [7.918, 2.934, 7.117], [2.554, 13.241, 10.247], [14.295, 8.959, 1.26], [4.832, 12.842, 11.801], [5.514, 9.302, 0.74], [2.255, 9.555, 10.351], [12.205, 12.162, 6.279], [5.964, 13.658, 5.306], [10.755, 6.209, 1.552], [3.315, 7.035, 13.112], [13.936, 0.197, 10.904], [4.999, 3.326, 9.919], [15.001, 5.495, 3.47], [13.769, 12.602, 10.649], [13.785, 3.223, 9.309], [7.46, 4.7, 10.164], [7.035, 0.296, 14.907], [0.944, 2.175, 1.294], [8.299, 8.658, 14.945], [11.083, 7.975, 14.252], [10.774, 10.226, 8.364], [10.538, 7.155, 5.584], [1.674, 0.88, 11.397], [13.165, 13.458, 1.32], [5.383, 8.154, 11.535], [10.907, 5.255, 12.169], [8.062, 6.49, 2.249], [8.259, 11.06, 13.275], [14.27, 14.348, 4.015], [15.178, 15.001, 6.925], [8.3, 0.788, 8.876], [10.971, 4.563, 4.659], [14.681, 6.967, 12.706], [4.772, 6.3, 3.941], [8.174, 3.542, 2.847], [2.303, 4.527, 2.76], [4.559, 9.579, 7.824], [8.169, 10.722, 7.151], [0.828, 11.896, 0.616], [7.045, 11.891, 2.079], [1.387, 14.072, 14.04], [13.354, 1.817, 4.002], [7.044, 6.89, 5.462], [5.049, 14.156, 1.264], [8.583, 0.925, 4.285], [12.687, 10.988, 2.582], [5.967, 7.133, 8.093], [5.493, 3.067, 2.326], [10.827, 14.524, 13.301], [2.601, 5.392, 9.852], [12.677, 12.203, 13.543], [13.824, 4.647, 0.745], [12.562, 7.876, 3.62], [3.589, 12.638, 6.182], [14.332, 8.864, 5.712], [14.269, 5.221, 7.37], [10.516, 6.31, 9.388], [9.423, 12.12, 5.061], [9.989, 3.638, 14.595], [0.802, 6.619, 15.13], [0.791, 7.496, 9.134], [2.404, 12.065, 3.695], [1.357, 3.489, 6.595], [10.683, 3.496, 7.215], [10.574, 14.371, 7.586], [0.363, 9.821, 12.538], [3.582, 0.165, 8.089], [2.296, 8.741, 6.361], [5.112, 2.487, 14.497], [4.814, 6.618, 0.172], [8.773, 13.416, 11.27], [9.049, 1.745, 12.78], [14.858, 12.418, 7.727], [1.538, 3.437, 12.939], [4.857, 1.302, 11.815]]}}, "run_times": ["melt and quench on the learned potential PET-MAD-S 1.6 (with VASP's single points, to correct its pressure), 6 runs (97 to 104 atoms): 3,930 to 8,994 s each on 4 vCPUs (AMD EPYC).", "r²SCAN+rVV10 relaxation in VASP, 6 runs (97 to 104 atoms): 913 to 2,766 s each on 16 vCPUs (AMD EPYC, Intel Xeon).", "a step, with no result, 4 runs: 108 to 148 s each on 16 vCPUs (AMD EPYC, Intel Xeon).", "r²SCAN+rVV10 elastic constants in VASP, 6 runs (97 to 104 atoms): 1,343 to 3,083 s each on 16 vCPUs (AMD EPYC, Intel Xeon).", "HSE06 levels in VASP, 4 runs (97 to 104 atoms): 203 to 461 s each on 16 vCPUs (AMD EPYC, Intel Xeon).", "r²SCAN optical spectrum in VASP, 4 runs (97 to 104 atoms): 929 to 1,121 s each on 16 vCPUs (AMD EPYC)."]}